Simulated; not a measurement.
{"formula": "CaFeO3", "space_group": "P2_1/c", "property": "orbital make-up of the electronic states", "method": {"name": "r²SCAN+U (U = 2.5 eV on Fe), with Löwdin's projections of the states", "program": "our DFT code", "known_error": "In our tests on eleven compounds of Cr to Ni, VASP's U, which acts on other orbitals than our DFT code's, gave the d states 1 to 9 points more of the valence edge, in one made the lowest empty state another band's, and moved the d states' centre up by up to 0.4 eV and the anion's p down by up to 0.6 in the five where those were compared, while another choice of orbitals often changes a share by 10 to 60% of itself."}, "notes": ["Our DFT code projects the states on free atoms' orbitals, made orthogonal by Löwdin's method, and our own script averages over energy, so counts and shares are approximate.", "A shell's centre is the mean energy of the middle 80% of its filled states, over all its element's atoms, and its marks are the means around their 10% and 90% points. Its count includes its share of the bonds, so a formally empty shell has one too.", "What a shell has below the lowest energy that is counted, as in the 2s bands of N, O and F, is left out, so its count can be short.", "Energies are from the Fermi level, and states are counted down to −12 eV. A shell may have gaps between its marks, so its centre is a mean and needn't be a level. Weight in a distant band can pull a mark far out, and the centre too.", "The U lowers the filled states of the shell that it acts on and raises the empty ones, so these figures depend on its size.", "Densities of states are of both spins, and are converged to about 5%, except beside narrow peaks and in dips. Those at the Fermi level are averaged over about 0.1 eV, so beside a steep edge they take in its tail.", "The rest of the states lies in shells that aren't named, such as most elements' outer s, or in no orbital, as between the atoms. Most metals' empty p shells aren't projected on, so their neighbours' counts and shares take in part of that weight.", "The empty d shell of Ca is projected on for the shares, and not for the counts.", "The d shell of Ca is wide enough to take in part of the neighbours' states, so its weight at the Fermi level can be too high.", "The remaining notes are on the crystal's structure and ground state.", "The measured crystal that matches it was made under high pressure, and may be only metastable at normal pressure.", "r²SCAN+U can choose the wrong magnetic order, or give one to a crystal that really has none."], "caution": "The crystal's structure or ground state is in some doubt; see the notes after the results.", "structure": {"cell": {"a": 5.311, "b": 5.363, "c": 9.204, "beta": 125.19}, "sites": [["Ca", "4e", 0.2421, 0.0401, 0.75], ["Fe", "2a", 0, 0, 0], ["Fe", "2d", 0.5, 0, 0.5], ["O", "4e", 0.1724, 0.2157, 0.4632], ["O", "4e", 0.2478, 0.7102, 0.4634], ["O", "4e", 0.3171, 0.0139, 0.247]], "relaxed_in": "r²SCAN+U (U = 2.5 eV on Fe)", "starting_structure": "a calculated one from the Materials Project"}, "values": {"filled_shells": {"Fe 3d": {"electrons_per_atom": 5.6, "centre_eV": -6.16, "lower_mark_eV": -7.6, "upper_mark_eV": -2.5}, "O 2p": {"electrons_per_atom": 5.1, "centre_eV": -2.84, "lower_mark_eV": -5.8, "upper_mark_eV": -1.1}}, "states_at_the_fermi_level_per_eV_per_atom": 0.059, "mean_states_per_eV_per_atom_in_ranges_from_the_fermi_level": {"−1.5 to 0 eV": 0.54, "−0.3 to 0 eV": 0.09, "0 to 0.3 eV": 0.078, "0 to 1.5 eV": 0.17}, "shares_at_the_fermi_level_percent": {"O 2p": 73, "Fe 3d": 21, "Ca 3d": 1, "the rest": 5}, "states_at_the_fermi_level_per_eV_per_atom_of_its_element": {"Ca 3d": 0.002, "Fe 3d": 0.062, "O 2p": 0.072}}, "ground_state": {"method": "r²SCAN+U", "program": "our DFT code", "energy_above_hull_meV_per_atom": 0, "magnetic_order": "ferromagnetic"}, "notes_on_the_results": {"notes": ["Within 1.5 eV of the Fermi level the density of states, per eV and atom and averaged over about 0.1 eV, is highest (1.21) at −1.45 eV. Within 1.5 eV of the Fermi level it is lowest (0.048) at +0.05 eV.", "The remaining notes are on the crystal's structure and ground state.", "The crystal's structure is within 0.1 Å of space group Pnma.", "The electrons with a U may settle in several states, and this is the lowest that a search found in this cell.", "The crystal comes out as a metal with its U, which suits insulators: a U favours moments, and an order of charges or orbitals that would open a gap can be missed."]}, "run_times": {"this_property": ["Our DFT code, r²SCAN+U single point with density of states, 2 runs (20 atoms, 245 k-points, 1,404-point k-mesh for the density of states, spin-polarised): 2.2 to 2.4 min each on 16 vCPUs (AMD EPYC).", "Of these, the runs added for the analysis of the shells (methods run: r²SCAN+U) used 38 vCPU-minutes.", "Of these, the runs added for the analysis of the Fermi level (methods run: r²SCAN+U) used 35 vCPU-minutes.", "A calculation may also rest on runs that weren't added for it."]}}